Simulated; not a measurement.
{"series": "Sharp joins with Os2Al3(110)", "what_changes": "the other conductor, and with it the match of the lattices", "about": "These values are gathered from the members' own records, and the series may have further members that aren't given here. A pair of members is compared in the methods that have both. The methods disagree on it if two put it in opposite orders, each by more than any stated margin, and it's otherwise too close to tell if one is within that margin. Signs are counted likewise. A percentage is null where the mean size is within the margin. Agreement between methods doesn't show that they're right.", "quantities": [{"quantity": "the specific resistance at 300 K, in fΩ m²", "methods_and_checks": ["Landauer transmission at zero bias between perfect leads, by plane-wave DFT, with every method on one structure. The value is 1/G − (1/G₁ + 1/G₂)/2, where G₁ and G₂ are the ballistic conductances of the two leads alone. This method missed its lab check. On sharp joins of 27 pairs of elemental metals, the main method differed from the resistances measured in cold, mostly sputtered multilayers by a factor of 1.8 on average, with 16 too high, and several off by over threefold. A magnet counted by a quarter of the sum of its two spins' resistances. Without the 4 pairs that mix most in those samples the mean factor was 1.6. Where two pairs' measurements differ by over 75%, it ordered them rightly 83% of the time. Through a layer of h-BN it was many orders of magnitude under the one measurement, whose transferred sheet may not have been in clean contact. We found no usable measurement for a conducting liner, a residue or a compound's join."], "members": [{"member": "Cu(111)", "note": "12:2 cells of Cu:Os2Al3, with their closest rows 12° apart and strains of up to 2.3%.", "r²SCAN": 2.54, "PBEsol": 2.41, "LAK": 2.74, "PBEsol+SOC": 2.5}, {"member": "Mo(110)", "note": "13:3 cells of Mo:Os2Al3, with their closest rows 2° apart and strains of up to 1.9%.", "r²SCAN": 2.81, "PBEsol": 2.57, "LAK": 2.95, "PBEsol+SOC": 2.62}, {"member": "Ru(0001)", "note": "15:3 cells of Ru:Os2Al3, with their closest rows 26° apart and strains of up to 1.3%. Other forms, in r²SCAN: 1.93 (0.01 J/m² higher).", "r²SCAN": 1.95, "PBEsol": 1.83, "LAK": 2.04, "PBEsol+SOC": 2.11}], "agreement": {"margin": 0.02, "all methods": {"on_each_member's_sign": {"agree": 3, "disagree": 0}, "on_each_pair's_order": {"agree": 3, "disagree": 0}}, "PBEsol against r²SCAN": {"on_each_member's_sign": {"agree": 3, "disagree": 0}, "on_each_pair's_order": {"agree": 3, "disagree": 0}, "mean_difference": -0.163, "mean_absolute_difference_as_percent_of_the_mean_size": 6.7, "mean_absolute_difference_in_changes_between_members_as_percent_of_their_mean_size": 14.0}, "LAK against r²SCAN": {"on_each_member's_sign": {"agree": 3, "disagree": 0}, "on_each_pair's_order": {"agree": 3, "disagree": 0}, "mean_difference": 0.143, "mean_absolute_difference_as_percent_of_the_mean_size": 5.9, "mean_absolute_difference_in_changes_between_members_as_percent_of_their_mean_size": 12.8}, "PBEsol+SOC against r²SCAN": {"on_each_member's_sign": {"agree": 3, "disagree": 0}, "on_each_pair's_order": {"agree": 3, "disagree": 0}, "mean_difference": -0.0233, "mean_absolute_difference_as_percent_of_the_mean_size": 5.3, "mean_absolute_difference_in_changes_between_members_as_percent_of_their_mean_size": 40.7}}}, {"quantity": "the work of adhesion (the least, where several interfaces were parted), in J/m²", "methods_and_checks": ["Plane-wave DFT, at 0 K, with the other methods as single points. Works of adhesion missed our lab check, on 12 similar pairs, nearly all with Cu. Clean cells at 0 K differed from the measurements, most of which were made hot, by 99% of their size on average (10 too high)."], "members": [{"member": "Cu(111)", "note": "12:2 cells of Cu:Os2Al3, with their closest rows 12° apart and strains of up to 2.3%.", "r²SCAN": 3.17, "PBEsol": 3.32, "RPBE": 2.47}, {"member": "Mo(110)", "note": "13:3 cells of Mo:Os2Al3, with their closest rows 2° apart and strains of up to 1.9%.", "r²SCAN": 4.44, "PBEsol": 4.6, "RPBE": 3.79}, {"member": "Ru(0001)", "note": "15:3 cells of Ru:Os2Al3, with their closest rows 26° apart and strains of up to 1.3%.", "r²SCAN": 4.31, "PBEsol": 4.54, "RPBE": 3.63}], "agreement": {"margin": 0.05, "all methods": {"on_each_member's_sign": {"agree": 3, "disagree": 0}, "on_each_pair's_order": {"agree": 3, "disagree": 0}}, "PBEsol against r²SCAN": {"on_each_member's_sign": {"agree": 3, "disagree": 0}, "on_each_pair's_order": {"agree": 3, "disagree": 0}, "mean_difference": 0.18, "mean_absolute_difference_as_percent_of_the_mean_size": 4.5, "mean_absolute_difference_in_changes_between_members_as_percent_of_their_mean_size": 6.3}, "RPBE against r²SCAN": {"on_each_member's_sign": {"agree": 3, "disagree": 0}, "on_each_pair's_order": {"agree": 3, "disagree": 0}, "mean_difference": -0.677, "mean_absolute_difference_as_percent_of_the_mean_size": 17.0, "mean_absolute_difference_in_changes_between_members_as_percent_of_their_mean_size": 3.9}}}]}